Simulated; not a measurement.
{"formula": "ErRh3B2", "space_group": "P6/mmm", "property": "orbital make-up of the electronic states", "method": {"name": "r²SCAN, with Löwdin's projections of the states", "program": "our DFT code", "known_error": "In our tests on 61 crystals, our DFT code and VASP agreed within 0.05 eV on a centre and 1 point on a share nine times in ten, but another choice of orbitals often changes a share by 10 to 60% of itself, and typically moves a centre by 0.1 eV, or by 0.3 for an early metal's d and 0.7 for a metal's p."}, "notes": ["Our DFT code projects the states on free atoms' orbitals, made orthogonal by Löwdin's method, and our own script averages over energy, so counts and shares are approximate.", "A shell's centre is the mean energy of the middle 80% of its filled states, over all its element's atoms, and its marks are the means around their 10% and 90% points. Its count includes its share of the bonds, so a formally empty shell has one too.", "Energies are from the Fermi level, and states are counted down to −12 eV, or −17 for Er 5d and B 2p. A shell may have gaps between its marks, so its centre is a mean and needn't be a level. Weight in a distant band can pull a mark far out, and the centre too.", "Densities of states are of both spins, and are converged to about 5%, except beside narrow peaks and in dips. Those at the Fermi level are averaged over about 0.1 eV, so beside a steep edge they take in its tail.", "The rest of the states lies in shells that aren't named, such as most elements' outer s, or in no orbital, as between the atoms. Most metals' empty p shells aren't projected on, so their neighbours' counts and shares take in part of that weight.", "The d shell of Er is wide enough to take in part of the neighbours' states, so its weight in the filled states and at the Fermi level can be too high.", "The remaining notes are on the crystal's structure and ground state.", "Er is calculated as trivalent, with its 4f electrons held in the core, so their moment and levels are left out. Its PAW file is pslibrary's, regenerated with an added f projector that was set by agreement with VASP."], "structure": {"cell": {"a": 5.364, "c": 3.114}, "sites": [["Er", "1a", 0, 0, 0], ["Rh", "3g", 0.5, 0, 0.5], ["B", "2c", "1/3", "2/3", 0]], "relaxed_in": "r²SCAN", "starting_structure": "a measured one from the Crystallography Open Database"}, "values": {"filled_shells": {"Er 5d": {"electrons_per_atom": 2.0, "centre_eV": -3.0, "lower_mark_eV": -6.9, "upper_mark_eV": -0.5}, "Rh 4d": {"electrons_per_atom": 8.2, "centre_eV": -3.35, "lower_mark_eV": -6.2, "upper_mark_eV": -1.3}, "B 2p": {"electrons_per_atom": 2.4, "centre_eV": -4.39, "lower_mark_eV": -6.6, "upper_mark_eV": -1.3}}, "states_at_the_fermi_level_per_eV_per_atom": 0.36, "mean_states_per_eV_per_atom_in_ranges_from_the_fermi_level": {"−1.5 to 0 eV": 0.5, "−0.3 to 0 eV": 0.4, "0 to 0.3 eV": 0.32, "0 to 1.5 eV": 0.36}, "shares_at_the_fermi_level_percent": {"Rh 4d": 54, "B 2p": 20, "Er 5d": 14, "the rest": 12}, "states_at_the_fermi_level_per_eV_per_atom_of_its_element": {"Er 5d": 0.31, "Rh 4d": 0.39, "B 2p": 0.21}}, "ground_state": {"method": "r²SCAN", "program": "our DFT code", "energy_above_hull_meV_per_atom": 0, "magnetic_order_without_4f_moments": "none"}, "notes_on_the_results": {"notes": ["Within 1.5 eV of the Fermi level the density of states, per eV and atom and averaged over about 0.1 eV, is highest (1.04) at −1.45 eV. Within 1.5 eV of the Fermi level it is lowest (0.25) at +0.45 eV.", "The remaining notes are on the crystal's structure and ground state.", "The crystal's relaxation began in space group Cmmm with 6 atoms in the primitive cell, and ended within 0.03 Å of the higher symmetry of space group P6/mmm."]}, "run_times": {"this_property": ["Our DFT code, r²SCAN single point with density of states (6 atoms, 704 k-points, 4,116-point k-mesh for the density of states): 13 s on 16 vCPUs (AMD EPYC)."]}}